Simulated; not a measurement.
{"stack_from_the_bottom_up": "RuAl(110) | about 5 Å of melt-quenched TaN | RuAl(110)", "subject": "The electrical resistance and the adhesion of a thin melt-quenched film between two conductors, as at the floor of a via in a chip's wiring.", "series": ["Conductors on both sides of about 5 Å of melt-quenched TaN (what changes is the conductor)", "Films of melt-quenched TaN between two crystals of RuAl(110) (what changes is the film's thickness)"], "method": {"structure": "Plane-wave PAW r²SCAN in our DFT code, at 0 K, with a smooth cutoff centred on 510 eV and no spin–orbit coupling. The slab has 152 atoms and 76 Å², with vacuum beyond it and a dipole correction. Its crystals share one plane lattice, at which each bulk was relaxed along the normal. Each lead's outer planes keep that bulk's spacing, and the upper ones move as one block. The rest was relaxed with 12 k-points in the plane and 0.2 eV of Gaussian smearing, without spin.", "search": "The film's atoms were placed at random and heated to 5250 K between frozen leads, at a chosen density, on the learned potential PET-MAD-XS. It was cooled at once or within up to 7 ps (with every mass set to 40 u), and then briefly warmed to 700 K with the leads and its thickness free. Of 45 such quenches, PET-MAD picked the lowest that kept both leads whole and were nowhere much ordered, or else the least ordered. r²SCAN relaxed 3, which can order one further, and its lowest is given. So they're small samples of a very fast quench, chosen against order, and neither the film's lowest form nor a deposited film.", "resistance": "Landauer transmission at zero bias between two semi-infinite perfect crystals, from plane-wave PAW DFT in our DFT code, in r²SCAN, PBEsol and LAK (the meta-GGA of Lebeda, Aschebrock and Kümmel), all on one structure. The junction's potential comes from a slab of 272 atoms, with about 15 Å or more of each crystal, k-points that span 38 Å or more, a Gaussian smearing of 0.1 eV and no search for lower electronic states. Each crystal's potential comes from a bulk run of its own. The plane waves fade out smoothly around 510 eV in r²SCAN, 480 eV in PBEsol and 570 eV in LAK. The conductance per area, G, is averaged over the electrons' energies at 300 K, with the atoms at rest, and is summed over 74 inequivalent k-points in r²SCAN, on a fixed mesh of 12×12. With G₁ and G₂ the perfect crystals' ballistic conductances, the specific resistance is 1/G − (1/G₁ + 1/G₂)/2, a formula that takes the arriving electrons' directions to be randomised. 1 fΩ m² is 10⁻¹⁵ Ω m².", "adhesion": "The stack is parted at the weakest rigid cut that was found, which may run through the film, along one of its faces or just inside a lead. The rigid work of separation leaves each half's atoms as they were. The potentials ranked 75 partings, and r²SCAN their best 3. The relaxed work is the same cut's, and is lowered by any energy that the quenched film frees by rearranging, so that cut or another may relax to much less. The whole film is also parted rigidly from each lead, which strips off any of its light atoms that have bonded to that lead, and can leave one with no neighbour. Each half keeps the stack's plane lattice, and for the relaxed work was shaken and relaxed by r²SCAN, with no search for reconstructions. The energies are single points with 22 k-points and 0.15 eV of smearing, extrapolated to none, each with a search for lower electronic states, which tries other magnetic orders in r²SCAN only. PBEsol and RPBE use r²SCAN's structures, scaled evenly to their own mean volume of the two leads."}, "checks_and_errors": {"resistance": "This method missed its lab check. On sharp joins of 27 pairs of elemental metals, the main method differed from the resistances measured in cold, mostly sputtered multilayers by a factor of 1.8 on average, with 16 too high, and several off by over threefold. A magnet counted by a quarter of the sum of its two spins' resistances. Without the 4 pairs that mix most in those samples the mean factor was 1.6. Where two pairs' measurements differ by over 75%, it ordered them rightly 83% of the time. Through a layer of h-BN it was many orders of magnitude under the one measurement, whose transferred sheet may not have been in clean contact. We found no usable measurement for a conducting liner, a residue or a compound's join. As a second code, SIESTA with TBtrans repeated 88 of our smaller junctions in PBEsol, on the same structures and by the same formula. Of those, 53 had a liner or residue, and 81 were drawn at random. It gave no result on 2 more. It hadn't finished 2 more. Our DFT code's whole resistance differed from SIESTA's by a median 1.9%, and by at most 17%.", "adhesion": "Works of adhesion missed our lab check, on 12 similar pairs, nearly all with Cu. Clean cells at 0 K differed from the measurements, most of which were made hot, by 99% of their size on average (10 too high).", "our_tests_of_these_stacks": "In 12 stacks without a quenched film, longer leads with refined k-points moved the resistance by under 4%, but by 9% through graphene, and in eight denser k-points moved the work by under 1%. The other samples show how much the arrangement matters. No wider repeat or slower quench was tried.", "limits": "Each sample is one small periodic patch, whose atoms are at rest. Semilocal functionals can make an oxide or a nitride conduct too well."}, "layers_in_r²SCAN": {"lower RuAl": {"crystal": "CsCl type", "surface_cells": 6, "principal_strains_in_the_plane_percent": [0.0, 0.0], "strain_along_the_normal_percent": 0.0}, "TaN": {"atoms": {"Ta": 16, "N": 16}, "atoms_per_nm2": 42.4, "range_of_their_heights_A": 4.48}, "upper RuAl": {"crystal": "CsCl type", "surface_cells": 6, "principal_strains_in_the_plane_percent": [0.0, 0.0], "strain_along_the_normal_percent": 0.0, "least_angle_between_its_closest_rows_and_those_of_the_crystal_below_deg": 0}}, "resistance": {"by_method": {"r²SCAN": {"specific_resistance_fOhm_m2": 3.88, "conductance_per_fOhm_m2": 0.2168, "perfect_crystal's_ballistic_conductance_per_fOhm_m2": 1.36, "percent_of_channels_reflected": 84.1, "change_in_the_resistance_on_every_other_k_point_percent": 0.4}, "PBEsol": {"specific_resistance_fOhm_m2": 3.53, "conductance_per_fOhm_m2": 0.2344, "perfect_crystal's_ballistic_conductance_per_fOhm_m2": 1.36, "percent_of_channels_reflected": 82.8, "change_in_the_resistance_on_every_other_k_point_percent": 0.0}, "LAK": {"specific_resistance_fOhm_m2": 4.23, "conductance_per_fOhm_m2": 0.2013, "perfect_crystal's_ballistic_conductance_per_fOhm_m2": 1.36, "percent_of_channels_reflected": 85.2, "change_in_the_resistance_on_every_other_k_point_percent": 0.3}}, "range_across_methods_as_percent_of_their_mean": 18.0, "what_it_adds_to_a_via_of_10_by_10_nm_in_r²SCAN_ohm": 38.8}, "adhesion": {"the weakest cut": {"rigid_work_of_separation_J_m2": {"r²SCAN": 4.44, "PBEsol": 4.68, "RPBE": 3.73}, "relaxed_work_of_separation_J_m2": {"r²SCAN": 3.5, "PBEsol": 3.73, "RPBE": 2.8}, "where": "The cut parts the whole film cleanly from the lower lead.", "work_functions_of_the_relaxed_faces_in_r²SCAN_eV": {"lower half": 4.79, "upper half": 4.53}}, "lower RuAl | TaN": {"rigid_work_of_parting_the_whole_film_from_that_lead_J_m2": {"r²SCAN": 4.44, "PBEsol": 4.68, "RPBE": 3.73}}, "TaN | upper RuAl": {"rigid_work_of_parting_the_whole_film_from_that_lead_J_m2": {"r²SCAN": 4.79, "PBEsol": 5.04, "RPBE": 4.08}}}, "other_samples": [{"r²SCAN_energy_over_the_given_form_J_m2": 0.164, "r²SCAN_specific_resistance_fOhm_m2": 4.39, "r²SCAN_rigid_work_of_separation_J_m2": 4.13, "r²SCAN_relaxed_work_of_separation_J_m2": 1.78, "notes": ["The film is disordered, apart from any layering.", "The cut leaves 8 N + 8 Ta of the film below it and 8 N + 8 Ta above.", "As the halves relaxed, 5 of the film's 32 atoms moved by over 0.5 Å, and the furthest went 2.1 Å."]}, {"r²SCAN_energy_over_the_given_form_J_m2": 0.246, "r²SCAN_specific_resistance_fOhm_m2": 3.1, "r²SCAN_rigid_work_of_separation_J_m2": 4.13, "r²SCAN_relaxed_work_of_separation_J_m2": 3.44, "notes": ["The film is disordered, apart from any layering.", "The cut parts the whole film cleanly from the upper lead.", "As the halves relaxed, none of the film's 32 atoms moved by over 0.5 Å, and the furthest went 0.5 Å."]}], "with_copper_for_comparison": {"Cu(111) | about 5 Å of melt-quenched TaN | Cu(111)": {"specific_resistance_fOhm_m2": {"r²SCAN": 2.07, "PBEsol": 1.98, "LAK": 2.16}, "rigid_work_of_separation_J_m2": {"r²SCAN": 2.69, "PBEsol": 2.87, "RPBE": 1.98}, "notes": ["The cut parts the whole film cleanly from the upper lead."]}}, "bonds_and_charges_in_r²SCAN": {"TaN": {"its_atoms": {"Ta": {"atoms": 16, "mean_hirshfeld_moment_muB": 0.0}, "N": {"atoms": 16, "mean_hirshfeld_moment_muB": 0.0}}, "their_neighbours": {"N-N": {"shortest_A": 2.4}, "N-Al": {"shortest_A": 2.03, "within_2.3_A": {"for_each_atom": 0.1, "mean_A": 2.16}}, "N-Ru": {"shortest_A": 2.02, "within_2.59_A": {"for_each_atom": 0.6, "mean_A": 2.13}}, "N-Ta": {"shortest_A": 1.99, "within_2.59_A": {"for_each_atom": 4.0, "mean_A": 2.15}}, "Ta-N": {"shortest_A": 1.99, "within_2.59_A": {"for_each_atom": 4.0, "mean_A": 2.15}}, "Ta-Al": {"shortest_A": 2.67, "within_3.19_A": {"for_each_atom": 1.1, "mean_A": 2.93}}, "Ta-Ru": {"shortest_A": 2.54, "within_3.48_A": {"for_each_atom": 2.1, "mean_A": 2.92}}, "Ta-Ta": {"shortest_A": 2.87, "within_3.48_A": {"for_each_atom": 6.5, "mean_A": 3.1}}}, "the_leads'_atoms_that_it_touches_beyond_that_range": {"Al": {"atoms": 11, "mean_hirshfeld_moment_muB": 0.0}, "Ru": {"atoms": 12, "mean_hirshfeld_moment_muB": 0.0}}}, "the leads' deeper relaxed planes": {"lower RuAl": {"Al": {"atoms": 12, "mean_hirshfeld_moment_muB": 0.0}, "Ru": {"atoms": 12, "mean_hirshfeld_moment_muB": 0.0}}, "upper RuAl": {"Ru": {"atoms": 12, "mean_hirshfeld_moment_muB": 0.0}, "Al": {"atoms": 12, "mean_hirshfeld_moment_muB": 0.0}}}}, "notes": ["The film is disordered, apart from any layering: in its most ordered slice of 16 heavy atoms, the strongest Bragg peak off the normal has 0.70 of a lattice's amplitude, against 0.59 for random places.", "Of its 16 N atoms, the lower lead bonds to 4 and the upper to 3. So its formula is only what was put in, and its own metal has less N to itself than in bulk TaN.", "As the halves relaxed, none of the film's 32 atoms moved by over 0.5 Å, and the furthest went 0.4 Å.", "r²SCAN found moments of up to 0.3 μB in the stack, 0.4 μB in the lower half, 0.4 μB in the upper half, 0.8 μB in the rigid lower half and 0.4 μB in the rigid upper half, counting the slab's far faces. The other methods' single points lost them, so those moments may be an artefact of r²SCAN."], "structure": {"about": "The relaxed slab. Its first 24 atoms and its next 24 are perfect crystal, which the lower and the upper lead continue.", "cell_A": [[8.9491, 0.0, 0.0], [2.983, 8.4373, 0.0], [0.0, 0.0, 38.0]], "atoms_A": [["Al", 4.475, 2.109, 8.609], ["Al", 4.475, 6.328, 8.609], ["Al", 1.492, 2.109, 8.609], ["Al", 10.441, 6.328, 8.609], ["Al", 7.458, 2.109, 8.609], ["Al", 7.458, 6.328, 8.609], ["Ru", 2.983, 0.0, 8.609], ["Ru", 2.983, 4.219, 8.609], ["Ru", 0.0, 0.0, 8.609], ["Ru", 8.949, 4.219, 8.609], ["Ru", 5.966, 0.0, 8.609], ["Ru", 5.966, 4.219, 8.609], ["Al", 4.475, 0.0, 6.5], ["Al", 4.475, 4.219, 6.5], ["Al", 1.492, 0.0, 6.5], ["Al", 1.492, 4.219, 6.5], ["Al", 7.458, 0.0, 6.5], ["Al", 7.458, 4.219, 6.5], ["Ru", 5.966, 6.328, 6.5], ["Ru", 2.983, 2.109, 6.5], ["Ru", 2.983, 6.328, 6.5], ["Ru", 8.949, 2.109, 6.5], ["Ru", 8.949, 6.328, 6.5], ["Ru", 5.966, 2.109, 6.5], ["Ru", 3.338, 2.918, 28.782], ["Ru", 6.321, 7.137, 28.782], ["Ru", 6.321, 2.918, 28.782], ["Ru", 9.304, 7.137, 28.782], ["Ru", 9.304, 2.918, 28.782], ["Ru", 3.338, 7.137, 28.782], ["Al", 1.847, 0.809, 28.782], ["Al", 4.83, 5.027, 28.782], ["Al", 4.83, 0.809, 28.782], ["Al", 7.813, 5.027, 28.782], ["Al", 7.813, 0.809, 28.782], ["Al", 1.847, 5.027, 28.782], ["Ru", 3.338, 0.809, 30.891], ["Ru", 6.321, 5.027, 30.891], ["Ru", 6.321, 0.809, 30.891], ["Ru", 9.304, 5.027, 30.891], ["Ru", 0.355, 0.809, 30.891], ["Ru", 3.338, 5.027, 30.891], ["Al", 4.83, 7.137, 30.891], ["Al", 4.83, 2.918, 30.891], ["Al", 7.813, 7.137, 30.891], ["Al", 7.813, 2.918, 30.891], ["Al", 10.796, 7.137, 30.891], ["Al", 1.847, 2.918, 30.891], ["Al", 4.474, 8.406, 14.741], ["Al", 10.378, 4.249, 14.625], ["Al", 7.473, 0.1, 14.723], ["Al", 7.448, 4.229, 14.942], ["Al", 4.428, 0.002, 14.878], ["Al", 4.502, 4.2, 14.934], ["Ru", 2.954, 6.304, 14.987], ["Ru", 9.0, 2.162, 15.072], ["Ru", 8.982, 6.381, 15.14], ["Ru", 6.015, 2.092, 15.167], ["Ru", 6.036, 6.318, 15.146], ["Ru", 3.002, 2.138, 15.14], ["Al", 4.503, 6.314, 12.851], ["Al", 1.49, 2.112, 12.827], ["Al", 10.432, 6.33, 12.785], ["Al", 7.452, 2.107, 12.847], ["Al", 7.451, 6.32, 12.848], ["Al", 4.489, 2.111, 12.876], ["Ru", 3.018, 4.222, 12.801], ["Ru", 2.991, 8.428, 12.779], ["Ru", 8.899, 4.22, 12.767], ["Ru", 8.916, 8.426, 12.83], ["Ru", 5.971, 4.197, 12.879], ["Ru", 2.994, 0.014, 12.806], ["Al", 4.495, 4.217, 10.705], ["Al", 1.497, 0.008, 10.691], ["Al", 1.502, 4.219, 10.701], ["Al", 7.445, 0.004, 10.7], ["Al", 7.424, 4.221, 10.692], ["Al", 4.477, 0.0, 10.694], ["Ru", 2.989, 2.112, 10.719], ["Ru", 2.991, 6.331, 10.706], ["Ru", 8.946, 2.118, 10.707], ["Ru", 8.943, 6.325, 10.703], ["Ru", 5.961, 2.101, 10.726], ["Ru", 5.963, 6.332, 10.724], ["Ru", 0.413, 0.971, 22.209], ["Ru", 3.366, 5.033, 22.268], ["Ru", 3.235, 0.644, 22.375], ["Ru", 6.35, 4.923, 22.212], ["Ru", 6.219, 0.771, 22.392], ["Ru", 9.372, 5.082, 22.164], ["Al", 10.791, 7.204, 22.455], ["Al", 1.892, 3.015, 22.609], ["Al", 4.801, 7.008, 22.654], ["Al", 4.855, 2.893, 22.565], ["Al", 7.711, 7.007, 22.518], ["Al", 7.926, 2.995, 22.672], ["Ru", 3.311, 7.153, 24.528], ["Ru", 3.347, 2.921, 24.56], ["Ru", 6.328, 7.102, 24.606], ["Ru", 6.323, 2.927, 24.597], ["Ru", 9.3, 7.128, 24.53], ["Ru", 9.336, 2.944, 24.625], ["Al", 1.863, 5.055, 24.523], ["Al", 1.839, 0.803, 24.603], ["Al", 4.825, 5.017, 24.543], ["Al", 4.798, 0.797, 24.614], ["Al", 7.825, 5.029, 24.536], ["Al", 7.819, 0.822, 24.55], ["Ru", 3.336, 5.036, 26.67], ["Ru", 3.332, 0.803, 26.694], ["Ru", 6.319, 5.029, 26.683], ["Ru", 6.324, 0.81, 26.678], ["Ru", 9.312, 5.032, 26.674], ["Ru", 0.35, 0.813, 26.676], ["Al", 1.867, 2.919, 26.706], ["Al", 4.815, 7.137, 26.682], ["Al", 4.825, 2.918, 26.696], ["Al", 7.828, 7.135, 26.688], ["Al", 7.808, 2.923, 26.703], ["Al", 10.788, 7.142, 26.672], ["Ta", 8.969, 7.815, 20.205], ["N", 3.347, 7.58, 16.564], ["Ta", 4.614, 6.225, 17.317], ["Ta", 6.765, 2.201, 20.365], ["N", 7.268, 0.554, 19.091], ["Ta", 1.287, 0.951, 17.261], ["Ta", 7.596, 2.062, 17.569], ["Ta", 5.894, 7.353, 20.131], ["N", 1.933, 0.851, 20.739], ["N", 4.359, 0.037, 18.933], ["Ta", 4.853, 4.502, 19.941], ["N", 6.296, 5.698, 18.731], ["N", 8.136, 3.237, 19.224], ["N", 9.369, 2.853, 17.035], ["Ta", 10.421, 7.414, 17.373], ["Ta", 2.037, 5.521, 19.83], ["N", 3.917, 6.37, 20.608], ["N", 4.662, 7.845, 18.56], ["Ta", 2.227, 3.812, 17.137], ["Ta", 7.913, 5.068, 19.993], ["N", 10.392, 5.457, 16.258], ["N", 9.212, 6.227, 18.72], ["N", 2.605, 2.139, 18.428], ["N", 5.39, 2.69, 18.872], ["N", 2.951, 3.65, 20.617], ["Ta", 3.086, 8.265, 19.884], ["Ta", 3.879, 1.738, 20.124], ["N", 6.116, 0.594, 16.812], ["Ta", 4.452, 1.631, 17.315], ["N", 3.538, 4.86, 18.295], ["Ta", 1.092, 2.697, 19.84], ["Ta", 7.561, 6.942, 17.548]]}, "run_times": ["r²SCAN relaxation of a bulk crystal, in our DFT code (2 atoms): 8 s on 16 vCPUs (AMD EPYC).", "r²SCAN relaxation of the bulk crystals on their common plane lattice, in our DFT code (2 atoms): 16 s on 16 vCPUs (AMD EPYC).", "melting and quenching of the film with the learned potentials PET-MAD-XS and PET-MAD (152 atoms): 1,329 s on 16 vCPUs (AMD EPYC).", "r²SCAN relaxation of the stack, in our DFT code, 3 runs (152 atoms): 24 to 47 s each on one H100.", "r²SCAN single point, in our DFT code, 12 runs (92 to 152 atoms): 105 to 201 s each on one H100.", "search for the weakest rigid cut with the learned potentials PET-MAD-XS and PET-MAD, 3 runs (152 atoms): 94 to 133 s each on 16 vCPUs (AMD EPYC).", "r²SCAN single point, in our DFT code, 17 runs (48 to 76 atoms): 859 to 4,707 s each on 16 vCPUs (AMD EPYC, Intel Xeon).", "r²SCAN single point, in our DFT code, in which at least one calculation stopped for want of memory, 11 runs: 494 to 1,752 s each on 16 vCPUs (AMD EPYC, Intel Xeon).", "r²SCAN relaxation of one of the parted halves, in our DFT code, 8 runs (60 to 92 atoms): 181 to 2,241 s each on 16 vCPUs (AMD EPYC, Intel Xeon).", "PBEsol relaxation of a bulk crystal, in our DFT code (2 atoms): 12 s on 16 vCPUs (AMD EPYC).", "PBEsol single point, in our DFT code, 3 runs (60 atoms): 165 to 397 s each on 16 vCPUs (AMD EPYC, Intel Xeon).", "RPBE relaxation of a bulk crystal, in our DFT code (2 atoms): 10 s on 16 vCPUs (AMD EPYC).", "RPBE single point, in our DFT code, 3 runs (60 atoms): 315 to 584 s each on 16 vCPUs (AMD EPYC, Intel Xeon).", "PBEsol single point, in our DFT code, 4 runs (92 to 152 atoms): 25 to 29 s each on one H100.", "RPBE single point, in our DFT code, 4 runs (92 to 152 atoms): 28 to 34 s each on one H100.", "r²SCAN transmission in our DFT code, 3 runs (272 atoms): 126 to 146 s each on one H100.", "PBEsol transmission in our DFT code (272 atoms): 116 s on one H100.", "LAK transmission in our DFT code (272 atoms): 192 s on one H100.", "r²SCAN single point, in our DFT code, 2 runs (92 to 104 atoms): 1,969 to 7,347 s each on 32 vCPUs (AMD EPYC, Intel Xeon)."]}